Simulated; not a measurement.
{"formula": "BaEu(OH)2Cl2", "space_group": "P3m1", "property": "magnetic ordering temperature, exchange couplings and magnons", "method": {"name": "r²SCAN+U (U = 5.4 eV on Eu) linear response, with a classical Monte Carlo", "program": "The DFT code and UppASD 6.0.2", "known_error": "It gave 0.5 to 2.9 times the measured one, and came within a quarter for none."}, "notes": ["These values belong to the calculated collinear order, which may well not be the real one, and another order would have others.", "The spins are turned slightly, with all the electrons free to relax, and the energy is mapped on E = −Σ J e·e over pairs of unit vectors, so a positive J favours parallel spins.", "The Curie–Weiss temperature is much rougher than an ordering temperature, and can have the wrong sign where couplings compete.", "A coupling's neighbours are the number of such pairs that an atom of its first site has, on average.", "With the same couplings, quantum spins S would have mean-field and Curie–Weiss temperatures (S + 1)/S times as large as these classical ones.", "The model leaves out the spins' dipolar energy, which matters where they order at a few kelvin.", "With a U the couplings and magnons may still be too strong. Classical spins order too low, which can hide that in the temperature.", "The remaining notes are on the crystal's structure and ground state.", "r²SCAN can make the volume of a compound of divalent Eu 5% too small.", "Going by its formulas, the lowest mixture of competing phases holds more trivalent Eu than the crystal does. r²SCAN binds that ion too weakly, and so puts the crystal too low against that mixture, by up to about 40 meV per atom.", "r²SCAN puts europium's filled 4f states too high, so the real gap may be much wider than r²SCAN's.", "r²SCAN can choose the wrong magnetic order, or give one to a crystal that really has none."], "caution": "Some of these results are doubtful; see the notes after them.", "values": {"curie_temperature_K": 0.85, "mean_field_temperature_K": 1.7, "curie_weiss_temperature_K": 1.7, "model_keeps_the_order": true, "magnon_bandwidth_meV": 0.18, "mean_spins_with_what_they_induce_μB": {"Eu": 7.0}, "chief_couplings": [{"pair": "Eu–Eu", "distance_Å": 4.28, "neighbours": 6, "J_meV": 0.07}]}, "structure": {"cell": {"a": 4.28, "c": 10.07}, "sites": [["Ba", "1a", 0, 0, 0], ["Eu", "1b", "1/3", "2/3", 0.4994], ["O", "1c", "2/3", "1/3", 0.0762], ["O", "1c", "2/3", "1/3", 0.5573], ["H", "1c", "2/3", "1/3", 0.1722], ["H", "1c", "2/3", "1/3", 0.6532], ["Cl", "1a", 0, 0, 0.3207], ["Cl", "1b", "1/3", "2/3", 0.798]], "relaxed_in": "r²SCAN", "starting_structure": "a calculated one from the Open Quantum Materials Database"}, "ground_state": {"method": "r²SCAN", "program": "dft", "energy_above_hull_meV_per_atom": 38, "magnetic_order": "ferromagnetic", "kind_of_order_is_decided_in_this_method": false}, "notes_on_the_results": {"notes": ["Europium's couplings are weak, so they can be sensitive to the PAW data, to the U, and to the orbitals on which that acts, which here are orthogonalised pseudo-atomic ones.", "In this calculation it is an insulator.", "All of one atom's couplings add up to: Eu +0.44 meV. The model fades them out between 7 and 14 Å, and each sum is of the faded ones, though the chief couplings are given whole.", "In the model this order is stable against every small turn, so no spiral, canting or other order lies lower.", "In one direction its order has next to no stiffness, since its layers or chains are hardly coupled or since couplings cancel, and a lone layer or chain of such spins never quite orders. So the Monte Carlo's figure is only an estimate: the temperature at which the order spreads across the finite sample that was simulated, or across one of its layers. Whether and where the real crystal orders would depend on its anisotropy and on quantum fluctuations, which are left out.", "The magnons are from linear spin-wave theory without anisotropy, and the long waves' energy doesn't go as the square of their wavevector, so no stiffness is given for them.", "The response is on a k-mesh of 144 points, with a smearing of 0.05 eV.", "The remaining notes are on the crystal's structure and ground state.", "The magnetic order is undecided, since the lowest states are too close to rank with confidence.", "The gap depends on the order: in r²SCAN and on the same k-points, another state, with opposed spins and no net moment, has a gap that is 0.07 eV wider."]}, "run_times": {"this_property": ["r²SCAN+U single point (8 atoms, 144 k-points, spin-polarised, light settings): 19 s on 4 vCPUs (Intel Xeon).", "r²SCAN+U single point with exchange couplings (8 atoms, 144 k-points, spin-polarised): 4.7 min on 4 vCPUs (Intel Xeon).", "UppASD, classical Heisenberg Monte Carlo temperature scan with the model's ground state and spin waves (1 spin and 37 couplings per cell, supercells of some thousands of spins): 74 s on 2 vCPUs (Intel Xeon).", "Together these used 23 vCPU-minutes."]}}